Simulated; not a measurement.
{"formula": "Ag5Ga2Sn", "space_group": "Immm", "property": "relaxed structure and formation energy", "method": {"name": "r²SCAN", "program": "dft", "known_error": "On alloys and other crystals with few anions or none in our tests, it missed measured formation enthalpies by 0.05 eV per atom and volumes by 1.5% on average. Its competing phases and elements may have used any of our builds. Put on one zero, their energies agreed within 0.13 meV per atom in nine of ten, but about one magnetic run in fifty ended in another state."}, "notes": ["A learned potential took the relaxation's first steps, and DFT finished it. No distortion of lower symmetry was looked for, except any that an order of spins or orbitals brings, so the crystal may be unstable against one.", "The values with spin–orbit coupling rest on a further run, with no atom moved. All the others leave it out.", "The hull is built from a list of measured and predicted phases of these elements, in the same method. Most of those were relaxed by a learned potential and then loosely by DFT, which in a few left the potential's cell as it was.", "In our tests the cohesive energies of 22 transition metals missed by 0.4 eV per atom on average, and a compound carries its elements' errors in proportion.", "The states at the Fermi level are averaged over about 0.1 eV.", "A label such as Ag1 counts that element's sites, in the structure's order.", "The formation energy is relative to fcc Ag, α-Ga and grey Sn.", "Our list of phases has no other structure of this formula, so none was compared.", "r²SCAN puts grey tin, the reference for Sn, about 0.1 eV per atom too far below white tin, the metal (against the real difference in Mehl et al., arXiv:2010.07168). So a metal's formation energy can be about 0.1 eV too high for each Sn atom, as our fit to measured intermetallics also finds, with a wide scatter. That changes its energy above the hull only where elemental Sn is a competing phase."], "structure": {"cell": {"a": 3.049, "b": 8.872, "c": 10.833}, "sites": [["Ag", "2a", 0, 0, 0], ["Ag", "8l", 0, 0.271, 0.3651], ["Ga", "4i", 0, 0, 0.2469], ["Sn", "2d", 0.5, 0, 0.5]], "relaxed_in": "r²SCAN", "before_relaxation": {"source": "a calculated one from the Alexandria database", "space_group": "Immm", "cell": {"a": 3.032, "b": 8.877, "c": 11.217}, "sites": [["Ag", "2a", 0, 0, 0], ["Ag", "8l", 0, 0.2676, 0.366], ["Ga", "4i", 0, 0, 0.2439], ["Sn", "2d", 0.5, 0, 0.5]]}}, "values": {"formation_energy_eV_per_atom": 0.07, "energy_above_hull_meV_per_atom": 82, "cohesive_energy_eV_per_atom": 2.84, "band_gap_eV": 0.0, "states_at_fermi_level_per_eV_per_atom": 0.31, "unenhanced_sommerfeld_coefficient_mJ_per_K2_per_mol_of_atoms": 0.74, "density_g_per_cm3": 9.04, "volume_Å3_per_atom": 18.31, "magnetic_order": "none", "formation_energy_with_spin_orbit_eV_per_atom": 0.071, "band_gap_with_spin_orbit_eV": 0.0, "states_at_fermi_level_with_spin_orbit_per_eV_per_atom": 0.31, "dimensions_of_bonding": 3, "is_polar": false, "nearest_neighbours_Å": {"Ag–Ga": 2.67, "Sn–Sn": 3.05}, "neighbours": {"Ag1": "2 Ga at 2.67 Å and 10 Ag (8 at 2.93 and 2 at 3.05 Å) [cuboctahedron]", "Ag2": "3 Ga (1 at 2.72 and 2 at 2.82 Å), 7 Ag at 2.92 to 3.05 Å and 2 Sn at 3.20 Å [anticuboctahedron]", "Ga": "7 Ag (1 at 2.67, 2 at 2.72 and 4 at 2.82 Å), 2 Ga at 3.05 Å and 2 Sn at 3.14 Å", "Sn": "2 Sn at 3.05 Å, 4 Ga at 3.14 Å and 8 Ag at 3.20 Å"}, "lowest_mixture_of_other_formulas": [{"formula": "Ag3Ga", "space_group": "R3", "share_of_atoms": 0.833, "formation_energy_eV_per_atom": -0.014, "structure_is_by_analogy": true}, {"formula": "Sn", "share_of_atoms": 0.125}, {"formula": "Ga", "share_of_atoms": 0.042}], "energy_above_that_mixture_meV_per_atom": 82}, "notes_on_the_results": {"notes": ["No lower state came from starting with parallel spins."]}, "run_times": {"relaxation_and_ground_state": ["The learned potential PET-MAD, first guess at the structure, which DFT may not use (8 atoms): 12 s on 4 vCPUs (AMD EPYC).", "r²SCAN single point, 5 runs (8 atoms): from 9 s (81 k-points, spin-polarised) to 22 s (576 k-points) on 4 vCPUs, summing to 71 s.", "r²SCAN relaxation, 2 runs (8 atoms): 14 s (288 k-points, 8 steps) and 17 s (576 k-points, 6 steps) on 16 vCPUs.", "r²SCAN single point with band energies (8 atoms, 324 k-points, bands at 259 k-points): 10 s on 16 vCPUs (AMD EPYC).", "r²SCAN single point with density of states (8 atoms, 144 k-points, 1,152-point k-mesh for the density of states): 37 s on 4 vCPUs (Intel Xeon).", "r²SCAN+SOC single point with density of states (8 atoms, 144 k-points, 1,152-point k-mesh for the density of states): 23 s on 16 vCPUs (AMD EPYC).", "Together these used 25 vCPU-minutes."]}}